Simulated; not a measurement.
{"formula": "PbMnO3", "space_group": "Pm-3m", "property": "Bader charges", "method": {"name": "r²SCAN+U (U = 1.7 eV on Mn), with Bader's analysis of the density", "program": "our DFT code", "known_error": "In our tests on over 100 crystals, our DFT code's and VASP's mean charges of an element differed by 0.01 e in the median, and by about 0.3 e at most, in perchlorates, where our DFT code's match a calculation with all the electrons."}, "notes": ["A Bader charge is not an oxidation state: in a salt it's usually smaller, and in an alloy it also counts how the atoms share the space.", "Our own script averages the atoms' charges, and gives any maximum of the density on a bond between two like atoms of a non-metal or metalloid to those atoms.", "Electrons between the atoms, as in an electride, count as an atom's unless the density has a maximum there.", "The values leave out spin–orbit coupling.", "The remaining notes are on the crystal's structure and ground state.", "r²SCAN+U can choose the wrong magnetic order, or give one to a crystal that really has none."], "caution": "The crystal's structure or ground state is in some doubt; see the notes after the results.", "values": {"mean_charges_e": {"Pb": 1.51, "Mn": 1.98, "O": -1.16}, "mean_basin_volumes_Å3": {"Pb": 17.4, "Mn": 6.7, "O": 11.0}}, "structure": {"cell": {"a": 3.852}, "sites": [["Pb", "1a", 0, 0, 0], ["Mn", "1b", 0.5, 0.5, 0.5], ["O", "3c", 0, 0.5, 0.5]], "relaxed_in": "r²SCAN+U (U = 1.7 eV on Mn)", "starting_structure": "a calculated one from the Open Quantum Materials Database"}, "ground_state": {"method": "r²SCAN+U", "program": "our DFT code", "energy_above_hull_meV_per_atom": 146, "magnetic_order": "ferromagnetic"}, "notes_on_the_results": {"notes": ["The remaining notes are on the crystal's structure and ground state.", "The crystal lies 146 meV per atom above another structure of this formula, one from Alexandria in space group R-3.", "The crystal comes out as a metal with its U, which suits insulators: a U favours moments, and an order of charges or orbitals that would open a gap can be missed."]}, "run_times": {"this_property": ["Our DFT code, r²SCAN+U single point with Bader charges (5 atoms, 2,048 k-points, spin-polarised): 35 s on 4 vCPUs (Intel Xeon)."]}}